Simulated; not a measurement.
{"formula": "NaLi2(CO3)2", "space_group": "P-1", "property": "band gap", "method": {"name": "HSE06, without phonons or spin–orbit coupling", "program": "dft", "known_error": "In our tests HSE06 and r²SCAN disagreed on which magnets are half-metals, as on Co₂MnSi and Co₂FeSi, and we have no test of one spin's gap against measurement."}, "notes": ["HSE06 exaggerates a metal's splitting of the spins, and can make a half-metal of one that really has no such gap, or no moments.", "The calculation keeps the crystal's symmetry, so it could miss a gap that needs orbitals or charges to order, or atoms to pair.", "The remaining notes are on the crystal's structure and ground state.", "r²SCAN can give a metal moments that are too large, or that the real one lacks, and can choose the wrong order."], "caution": "The crystal's structure or ground state is in some doubt; see the notes after the results.", "values": {"band_gap_eV": 0.0, "gap_of_one_spin_eV": 8.05, "sizes_of_the_largest_moments_within_atomic_spheres_μB": {"O": 0.14}}, "structure": {"cell": {"a": 4.875, "b": 4.918, "c": 6.038, "alpha": 77.99, "beta": 73.35, "gamma": 61.12}, "sites": [["Na", "1a", 0, 0, 0], ["Li", "2i", 0.2389, 0.2959, 0.3575], ["C", "2i", 0.4133, 0.3415, 0.74], ["O", "2i", 0.1658, 0.3493, 0.6959], ["O", "2i", 0.3404, 0.9167, 0.2439], ["O", "2i", 0.4074, 0.5943, 0.7669]], "relaxed_in": "r²SCAN", "starting_structure": "a calculated one from the Alexandria database"}, "ground_state": {"method": "r²SCAN", "program": "dft", "energy_above_hull_meV_per_atom": 74, "band_gap_eV": 0.0, "magnetic_order": "ferromagnetic", "kind_of_order_is_decided_in_this_method": false}, "notes_on_the_results": {"notes": ["It is a half-metal in HSE06: the majority spin has a gap of 8.05 eV, with the Fermi level about 1.4 eV above the gap's lower edge.", "In r²SCAN it is a half-metal too.", "The remaining notes are on the crystal's structure and ground state.", "The magnetic order is undecided, since a rougher run with opposed spins, which are slight within the atomic spheres, ended near or below parallel spins and wasn't followed up.", "The ground state's Fermi level lies about 0.2 eV below a gap of about 5.8 eV, with 1 hole between them for every 11 atoms. The crystal's carriers and moments are those of holes in its anions' p bands. A functional without exact exchange spreads such holes too far, and so can a hybrid on the same symmetric structure. A real crystal would probably trap them, on single anions or in bonds between two, and not be a magnetic metal."]}, "run_times": {"this_property": ["HSE06 single point with band energies (11 atoms, 144 k-points, bands at 7 k-points, spin-polarised): 37 s on 16 vCPUs (Intel Xeon)."]}}